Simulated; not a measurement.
{"formula": "BiInTe2", "space_group": "R3m", "property": "point defect", "of": {"defect": "Sn on In's site"}, "method": {"name": "r²SCAN+rVV10 supercell at one k-point, searched from several starting structures in PBEsol, corrected for its size, and set against HSE06's band edges", "program": "VASP 6.6.1, with our DFT code for the band edges and the permittivity, and pydefect 0.10.1 for the correction", "known_error": "Twenty donors' levels were 0.15 eV from measured ones on average, but the seven deeper than 0.1 eV were 0.4 off and the worst 1.4; formation energies were 0.5 eV off for Schottky and Frenkel pairs, nearly all in halides, and a like calculation of neutral oxygen vacancies was 0.8 eV off; those tests had no host whose gap r²SCAN closes."}, "notes": ["Charges from +1 to −1 were calculated, in a supercell of 48 atoms whose images lie 12.3 Å apart. There, at one mean-value k-point, away from Γ, VASP relaxed eleven defect structures with PBEsol, and then, with r²SCAN+rVV10, the best at each charge that the defect held. A relaxation stops, often at its first step in the second functional, once it is predicted to gain under 4 meV more in the first or 8 meV in the second, and that gain is counted. One that runs out of steps may have up to 50 meV left. The size correction (after Kumagai and Oba) uses a static permittivity of 74 to 154 by axis, from our DFT code's perturbation theory with r²SCAN. That functional gives this crystal next to no gap, so the permittivity is a rough one, from a coarse k-mesh that avoids the points of high symmetry."], "caution": "Some of these results are doubtful; see the notes after them.", "values": {"host_band_gap_eV": 0.15, "stable_charges": [0, -1], "transition_levels": [{"charges": "0/-1", "above_valence_band_eV": 0.0, "below_conduction_band_eV": 0.15, "kind": "shallow acceptor"}], "formation_energy_with_fermi_level_at_valence_band_top_eV": {"+1": 0.26, "0": 0.22, "-1": 0.22}, "formation_energy_with_fermi_level_in_mid_gap_eV": 0.14, "growth_for_these_energies": {"favours_the_defect": "most", "chemical_potentials_from_elements_at_0_K_eV": {"Sn": -0.21, "In": -0.46}, "in_equilibrium_with": ["the phases into which the crystal would decompose, in its place", "solid Bi₂Te₃ from the Materials Project", "solid InTe (structure by analogy)", "solid Bi₆SnTe₁₀ (structure by analogy)"]}}, "structure": {"cell": {"a": 4.412, "c": 24.324}, "sites": [["Bi", "3a", 0, 0, 0], ["In", "3a", 0, 0, 0.1724], ["Te", "3a", 0, 0, 0.4075], ["Te", "3a", 0, 0, 0.5879]], "relaxed_in": "r²SCAN+rVV10", "starting_structure": "a calculated one from the Alexandria database"}, "ground_state": {"method": "r²SCAN+rVV10", "program": "our DFT code", "energy_above_hull_meV_per_atom": 90, "magnetic_order": "none"}, "notes_on_the_results": {"notes": ["The perfect crystal gains by a distortion that a defect or a carrier set off in another calculation, so it is probably unstable at 0 K, and these numbers are for the undistorted form.", "Aligned by the mean electrostatic potential, HSE06's valence-band top lies 0.08 eV below r²SCAN+rVV10's, and its conduction-band bottom 0.10 eV above r²SCAN+rVV10's, whose bands overlap by 0.03 eV with the supercell's settings. Since its bands meet or nearly do, r²SCAN+rVV10's edges needn't be the same states as HSE06's, so whatever rests on them is rough. Spin–orbit coupling is left out, and may narrow that gap by up to about 1 eV. Unless it is said below, a deep level stays put while those edges move, so its depth changes by that edge's shift.", "The level (0/−1) is shallow: no deeper state of its hole was found by a search that began in PBEsol, and a hydrogen-like model with a calculated band mass of 0.11 free-electron masses binds it by under 0.01 eV. No positive state was found to be stable in the gap (though the crossing (+1/−1) lies only 0.02 eV inside the valence band).", "At a charge of −1, it has 5 Te at 3.07 to 3.66 Å, where In had 6 Te at 3.24 to 3.49 Å (of which 1 Te is now 3.79 Å away), and lies 0.5 Å off the site.", "At a charge of +1 it or the atoms near it can rearrange, but the best such structure that was found misses being stable by 0.04 eV where it comes nearest: it has 5 Te at 2.97 to 3.65 Å, where In had 6 Te at 3.24 to 3.49 Å (of which 1 Te is now 3.77 Å away), and lies 0.3 Å off the site.", "These energies put the crystal 90 meV per atom above its competing phases of other formulas, so it is taken as level with them, which narrows the chemical potentials' range or fixes them.", "No growth is in equilibrium with so unstable a crystal. Its own atoms' chemical potentials are on average 0.09 eV higher than those that are used, and one element's may be many times that, which would shift the formation energies, but not the levels.", "With so narrow a gap in r²SCAN the bands are far from parabolic, so the band mass is rough, and so is a shallow level's depth. Only the nearest neighbours are listed, so longer bonds may be left out.", "The remaining notes are on the crystal's structure and ground state.", "Another structure of this formula, one built by analogy with a form of TlBiTe₂, in space group R-3m, lies 45 meV per atom below the crystal.", "The ground state's bands, in r²SCAN+rVV10, touch or overlap only slightly, and that functional can close a real gap."]}, "run_times": {"this_property": ["Our DFT code, r²SCAN single point, 2 runs (4 atoms): 5 s (75 k-points) and 28 s (1,728 k-points) on 4 vCPUs (AMD EPYC).", "Our DFT code, r²SCAN single point with band energies, 3 runs (4 atoms): from 10 s (392 k-points, bands at 11 k-points) to 20 s (392 k-points, bands at 181 k-points) on 4 vCPUs, summing to 42 s.", "Our DFT code, r²SCAN single point with band energies (4 atoms, 392 k-points, bands at 612 k-points): 17 s on 16 vCPUs (AMD EPYC).", "Our DFT code, HSE06 single point with band energies, 3 runs (4 atoms, 108 k-points): from 23 s (bands at 3 k-points) to 55 s (bands at 6 k-points) on 16 vCPUs (Intel Xeon), summing to 1.9 min.", "Our DFT code, r²SCAN DFPT permittivity and Born charges with their ground state (4 atoms, 64 k-points): 2.5 min on 4 vCPUs (Intel Xeon).", "Our DFT code, r²SCAN DFPT Γ-point phonons with their ground state (4 atoms, 64 k-points): 5.5 min on 4 vCPUs (Intel Xeon).", "pydefect, finite-size charge corrections, 10 runs: 2 s each on 4 vCPUs (Intel Xeon), summing to 20 s.", "Its runs, timed or not, include those on the perfect crystal, and any on an element, but not those behind its hull of competing phases."]}}